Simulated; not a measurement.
{"formula": "Tm2S3", "space_group": "Ia-3", "property": "the band gap in LAK, TASK, mTASK or HLE17, semilocal stand-ins for a hybrid", "method": {"name": "a meta-GGA made for gaps, starting from the crystal as relaxed in r²SCAN", "program": "VASP 6.6.1", "settings": {"functional": "TASK"}, "run_in": "TASK", "in_general": "Each meta-GGA is self-consistent on the ground state's structure and magnetic order, without spin–orbit coupling. Against measured gaps, our mean signed errors for s–p semiconductors and for insulators over 4.5 eV were: TASK +0.1 and −0.5 eV, mTASK +0.4 and +0.5, LAK −0.2 and −2.4, HLE17 −0.3 and −1.7, and r²SCAN −0.6 and −2.5. All were low for oxides with empty d shells, and TASK averaged −0.7 in oxides and fluorides. VASP gives the levels, and our own scripts find the band edges. Any check in GPAW calls Libxc through a wrapper of our own for LAK and HLE17, and makes some of its PAW files afresh.", "caveats": ["Our PAW files hold the 4f electrons of Tm in the core, as those of a trivalent ion, so its 4f moments and levels are left out unless a method treats that shell by name."]}, "structure": {"cell": {"a": 12.488}, "sites": [["Tm", "8a", 0, 0, 0], ["Tm", "24d", 0.2981, 0, 0.25], ["S", "48e", 0.0892, 0.1434, 0.6335]], "relaxed_in": "r²SCAN", "starting_structure": "a measured one from the Crystallography Open Database"}, "values": {"band_gap_in_TASK_in_eV": 3.45, "excess_of_the_least_direct_gap_over_the_band_gap_in_TASK_in_eV": 0}, "notes_on_the_results": {"notes": ["Band gap in TASK, by VASP, on the structure that r²SCAN gave: 3.45 eV, direct, at Γ.", "Band gap in r²SCAN itself, by our DFT code in the ground state: 2.64 eV, direct, at Γ."]}, "run_times": {"this_calculation": ["VASP, TASK ground state and band-edge search (40 atoms, 3×3×3 k-mesh): 11 min on 16 vCPUs (Intel Xeon)."]}}